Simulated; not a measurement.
{"formula": "KPbInCl6", "space_group": "P-31c", "property": "spin–orbit splittings at the band edges", "method": {"name": "r²SCAN with spin–orbit coupling", "program": "dft", "known_error": "In our tests on 11 semiconductors with no atom heavier than tellurium, r²SCAN's split-off energies were typically 5% under the measured ones (in Carrier and Wei, arXiv:cond-mat/0403409), while its gaps are usually too narrow, and its spin splittings have had only one test against measurement (Sakano et al., arXiv:1205.3005)."}, "notes": ["The bands, and so the gap, were made self-consistent with spin–orbit coupling, with no atom moved.", "The crystal has an inversion, which with time reversal keeps every level twofold, so no band's spins are split.", "Coordinates of k are in the reciprocal axes of the conventional cell.", "The remaining notes are on the crystal's structure and ground state.", "Without spin–orbit coupling, the gap in r²SCAN+rVV10 of a halide of Tl or Pb is typically about 10% too narrow."], "structure": {"cell": {"a": 7.13, "c": 12.487}, "sites": [["K", "2b", 0, 0, 0], ["Pb", "2c", "1/3", "2/3", 0.25], ["In", "2d", "2/3", "1/3", 0.25], ["Cl", "12i", 0.0383, 0.3844, 0.632]], "relaxed_in": "r²SCAN+rVV10", "starting_structure": "a calculated one from the Alexandria database"}, "values": {"r²SCAN_gap_without_the_coupling_eV": 4.07, "r²SCAN_gap_with_the_coupling_eV": 4.04, "valence_top_at": "near k = (0.38, 0, 0)", "conduction_bottom_at": "A", "valence_spin_splitting_meV": 0, "valence_spin_splitting_coefficient_α_eV_Å": 0, "conduction_spin_splitting_meV": 0, "conduction_spin_splitting_coefficient_α_eV_Å": 0}, "ground_state": {"method": "r²SCAN+rVV10", "program": "dft", "energy_above_hull_meV_per_atom": 33, "magnetic_order": "none"}, "notes_on_the_results": {"notes": ["Without the coupling, neither edge is a threefold level that lies clear of the other bands, so no split-off energy is given."]}, "run_times": {"this_property": ["r²SCAN single point, 2 runs (18 atoms): 21 s (32 k-points) and 26 s (75 k-points) on 4 vCPUs (Intel Xeon).", "r²SCAN single point with band energies, 2 runs (18 atoms, 32 k-points): 6 s (bands at 25 k-points) and 9 s (bands at 27 k-points) on 16 vCPUs (AMD EPYC).", "r²SCAN single point with band energies (18 atoms, 32 k-points, bands at 12 k-points): 28 s on 4 vCPUs (Intel Xeon).", "r²SCAN+SOC single point with band energies (18 atoms, 32 k-points, with a search for the band edges over many further k-points): 16 s on 16 vCPUs (AMD EPYC).", "Together these used 13 vCPU-minutes."]}}